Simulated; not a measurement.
{"formula": "Na4Sc3NpS8", "space_group": "R-3m", "property": "band gap", "method": {"name": "HSE06, without phonons or spin–orbit coupling", "program": "dft", "known_error": "We have no test on such magnets, and in our tests on four magnetic dioxides of actinides HSE06 missed the measured gap by 0.3 eV on average."}, "notes": ["Spin–orbit coupling, which is left out, splits a partly filled f shell, and may change this gap markedly.", "The remaining notes are on the crystal's structure and ground state.", "A partly filled 5f shell has several states in r²SCAN, and a calculation can end in one that is up to 0.1 eV per atom above the lowest, with another gap and another ranking of the magnetic orders.", "The ground state's moments on neptunium are the spins alone, without the orbital moments that spin–orbit coupling brings. The real moments on neptunium, and their order, may be quite different, or they may vanish.", "r²SCAN puts the filled 5f levels of neptunium too high and the empty ones too low, so the real gap may be much wider than r²SCAN's.", "r²SCAN can choose the wrong magnetic order, or give one to a crystal that really has none."], "caution": "The crystal's structure or ground state is in some doubt; see the notes after the results.", "structure": {"cell": {"a": 7.701, "c": 19.728}, "sites": [["Na", "3a", 0, 0, 0], ["Na", "9e", 0.5, 0, 0], ["Sc", "9d", 0.5, 0, 0.5], ["Np", "3b", 0, 0, 0.5], ["S", "6c", 0, 0, 0.2387], ["S", "18h", 0.1585, 0.8415, 0.0927]], "relaxed_in": "r²SCAN", "starting_structure": "a calculated one from the Alexandria database"}, "values": {"band_gap_eV": 1.42, "gap_type": null, "least_direct_gap_eV": null, "band_gap_with_spin_orbit_eV": null}, "ground_state": {"method": "r²SCAN", "program": "dft", "energy_above_hull_meV_per_atom": 20, "band_gap_eV": 0.55, "band_gap_with_spin_orbit_eV": 0.38, "magnetic_order": "antiferromagnetic", "kind_of_order_is_decided_in_this_method": false}, "notes_on_the_results": {"notes": ["Whether the gap is direct is left open, since the calculated cell, of 32 atoms, is nearly 8 copies of a smaller one, whose bands it folds together.", "HSE06 with spin–orbit coupling isn't set up here for magnets. The change that the coupling makes in r²SCAN would leave a gap of 1.25 eV, but what it does to this partly filled shell there needn't hold in HSE06.", "The remaining notes are on the crystal's structure and ground state.", "The magnetic order is undecided, since the states that were compared may fill their orbitals differently.", "The ground state's band edges weren't searched for again with spin–orbit coupling, so its gap with that may be too wide.", "A run with spin–orbit coupling can settle in several states, so it was started both afresh and from the saved density of a run without the coupling. The start from the density gives the values with the coupling, since it ended 228 meV per Np atom below the fresh start, which had no gap, or one under 0.05 eV. These starts can't rule out a still lower state. Each run that read the density was on the DFT code, and its time includes a repeat of the run that saved it."]}, "run_times": {"this_property": ["HSE06 single point with band energies, 2 runs (32 atoms, 16 k-points, bands at 2 k-points, spin-polarised): 5.5 to 7.7 min each on 32 vCPUs (Intel Xeon).", "PBEsol+U single point, 2 runs (32 atoms, 4 k-points, spin-polarised): 15 to 57 s each on 4 vCPUs (Intel Xeon).", "PBEsol+U search for the lowest filling of the orbitals (32 atoms, 4 k-points, spin-polarised, light settings): 70 s on 4 vCPUs (Intel Xeon).", "Together these used 7.2 vCPU-hours."]}}